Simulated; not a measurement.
{"formula": "C13H13F2IN2", "space_group": "P-1", "property": "electric field gradients and quadrupole couplings", "method": {"name": "r²SCAN+rVV10", "program": "dft", "known_error": "In our tests on 74 crystals, 83 quadrupole couplings of various elements lay typically 10% from the measured ones, and within 25% four times in five, though small ones can be far off."}, "notes": ["The gradients are for atoms at rest. Vzz is the tensor's principal value of largest size. A coupling is the size of eQVzz/h, for the isotope's tabulated quadrupole moment Q (Stone, IAEA, INDC(NDS)-0833, 2021). A site's number counts its element's sites in the structure's order.", "Spin–orbit coupling is left out, which can move the gradients at and beside I. In our tests it moved some heavy elements' by next to nothing, and Bi's in Bi₂Se₃ by over half.", "Our tests had no ²H, and no ¹⁴N in a molecule. Where water or a CH₃, NH₃ or NH₄ group turns, a measured coupling is an average, and can be far smaller.", "The remaining notes are on the crystal's structure and ground state.", "In a crystal of molecules, the gap in r²SCAN+rVV10 was typically 35 to 45% narrower than by G₀W₀ in our tests."], "caution": "Some of these results are doubtful; see the notes after them.", "structure": {"cell": {"a": 7.312, "b": 9.146, "c": 9.838, "alpha": 75.06, "beta": 84.65, "gamma": 80.3}, "sites": [["C", "2i", 0.0041, 0.3747, 0.1948], ["C", "2i", 0.0384, 0.6834, 0.4083], ["C", "2i", 0.032, 0.201, 0.8768], ["C", "2i", 0.0456, 0.1025, 0.2878], ["C", "2i", 0.0743, 0.7562, 0.7306], ["C", "2i", 0.1406, 0.278, 0.6372], ["C", "2i", 0.151, 0.7612, 0.1636], ["C", "2i", 0.1815, 0.7054, 0.3062], ["C", "2i", 0.18, 0.2197, 0.7774], ["C", "2i", 0.188, 0.3581, 0.1466], ["C", "2i", 0.2279, 0.1001, 0.2362], ["C", "2i", 0.3304, 0.8843, 0.6085], ["C", "2i", 0.3729, 0.5999, 0.7054], ["H", "2i", -0.0029, -0.0041, 0.3409], ["H", "2i", 0.0651, 0.6391, 0.5187], ["H", "2i", 0.0599, 0.156, 0.9874], ["H", "2i", 0.0768, 0.5121, 0.826], ["H", "2i", 0.2482, 0.4584, 0.0881], ["H", "2i", 0.2449, 0.9546, 0.5231], ["H", "2i", 0.3207, -0.0083, 0.2508], ["H", "2i", 0.3225, 0.1911, 0.8085], ["H", "2i", 0.3243, 0.5195, 0.6568], ["H", "2i", 0.3416, 0.9533, 0.6826], ["H", "2i", 0.3818, 0.548, 0.8185], ["H", "2i", 0.4683, 0.8517, 0.5642], ["H", "2i", 0.5114, 0.617, 0.661], ["N", "2i", 0.2525, 0.7465, 0.678], ["N", "2i", 0.3022, 0.2242, 0.1662], ["I", "2i", 0.3788, 0.7814, 0.0148], ["F", "2i", 0.2822, 0.2982, 0.5392], ["F", "2i", 0.3562, 0.6724, 0.3498]], "relaxed_in": "r²SCAN+rVV10", "starting_structure": "a measured one from the Crystallography Open Database"}, "values": {"sites": {"C1": {"Vzz_1e21_V_per_m2": 1.74, "asymmetry": 0.44}, "C2": {"Vzz_1e21_V_per_m2": 1.63, "asymmetry": 0.14}, "C3": {"Vzz_1e21_V_per_m2": 2.91, "asymmetry": 0.2}, "C4": {"Vzz_1e21_V_per_m2": 1.69, "asymmetry": 0.42}, "C5": {"Vzz_1e21_V_per_m2": -2.77, "asymmetry": 0.99}, "C6": {"Vzz_1e21_V_per_m2": -4.3, "asymmetry": 0.87}, "C7": {"Vzz_1e21_V_per_m2": -1.92, "asymmetry": 0.1}, "C8": {"Vzz_1e21_V_per_m2": -3.96, "asymmetry": 0.91}, "C9": {"Vzz_1e21_V_per_m2": 2.11, "asymmetry": 0.22}, "C10": {"Vzz_1e21_V_per_m2": 3.06, "asymmetry": 0.57}, "C11": {"Vzz_1e21_V_per_m2": 2.92, "asymmetry": 0.55}, "C12": {"Vzz_1e21_V_per_m2": 3.07, "asymmetry": 0.15}, "C13": {"Vzz_1e21_V_per_m2": 3.12, "asymmetry": 0.18}, "H1": {"Vzz_1e21_V_per_m2": 2.92, "asymmetry": 0.09, "isotope": "2H", "quadrupole_coupling_size_MHz": 0.202, "highest_NQR_line_MHz": 0.156}, "H2": {"Vzz_1e21_V_per_m2": 2.91, "asymmetry": 0.07, "isotope": "2H", "quadrupole_coupling_size_MHz": 0.201, "highest_NQR_line_MHz": 0.154}, "H3": {"Vzz_1e21_V_per_m2": 2.82, "asymmetry": 0.06, "isotope": "2H", "quadrupole_coupling_size_MHz": 0.195, "highest_NQR_line_MHz": 0.149}, "H4": {"Vzz_1e21_V_per_m2": 2.9, "asymmetry": 0.09, "isotope": "2H", "quadrupole_coupling_size_MHz": 0.2, "highest_NQR_line_MHz": 0.155}, "H5": {"Vzz_1e21_V_per_m2": 2.77, "asymmetry": 0.07, "isotope": "2H", "quadrupole_coupling_size_MHz": 0.191, "highest_NQR_line_MHz": 0.147}, "H6": {"Vzz_1e21_V_per_m2": 2.7, "asymmetry": 0.06, "isotope": "2H", "quadrupole_coupling_size_MHz": 0.187, "highest_NQR_line_MHz": 0.143}, "H7": {"Vzz_1e21_V_per_m2": 2.81, "asymmetry": 0.08, "isotope": "2H", "quadrupole_coupling_size_MHz": 0.194, "highest_NQR_line_MHz": 0.149}, "H8": {"Vzz_1e21_V_per_m2": 2.84, "asymmetry": 0.07, "isotope": "2H", "quadrupole_coupling_size_MHz": 0.196, "highest_NQR_line_MHz": 0.151}, "H9": {"Vzz_1e21_V_per_m2": 2.73, "asymmetry": 0.08, "isotope": "2H", "quadrupole_coupling_size_MHz": 0.189, "highest_NQR_line_MHz": 0.145}, "H10": {"Vzz_1e21_V_per_m2": 2.68, "asymmetry": 0.07, "isotope": "2H", "quadrupole_coupling_size_MHz": 0.185, "highest_NQR_line_MHz": 0.142}, "H11": {"Vzz_1e21_V_per_m2": 2.69, "asymmetry": 0.06, "isotope": "2H", "quadrupole_coupling_size_MHz": 0.186, "highest_NQR_line_MHz": 0.142}, "H12": {"Vzz_1e21_V_per_m2": 2.79, "asymmetry": 0.09, "isotope": "2H", "quadrupole_coupling_size_MHz": 0.193, "highest_NQR_line_MHz": 0.149}, "H13": {"Vzz_1e21_V_per_m2": 2.82, "asymmetry": 0.09, "isotope": "2H", "quadrupole_coupling_size_MHz": 0.195, "highest_NQR_line_MHz": 0.151}, "N1": {"Vzz_1e21_V_per_m2": -10.2, "asymmetry": 0.04, "isotope": "14N", "quadrupole_coupling_size_MHz": 5.04, "highest_NQR_line_MHz": 3.83}, "N2": {"Vzz_1e21_V_per_m2": -7.36, "asymmetry": 0.01, "isotope": "14N", "quadrupole_coupling_size_MHz": 3.64, "highest_NQR_line_MHz": 2.74}, "I": {"Vzz_1e21_V_per_m2": 122, "asymmetry": 0.1, "Vzz_axis": "towards a neighbouring C", "isotope": "127I", "quadrupole_coupling_size_MHz": 2029, "highest_NQR_line_MHz": 608}, "F1": {"Vzz_1e21_V_per_m2": 27.5, "asymmetry": 0.19}, "F2": {"Vzz_1e21_V_per_m2": 27.4, "asymmetry": 0.19}}}, "ground_state": {"method": "r²SCAN+rVV10", "program": "dft", "energy_above_hull_meV_per_atom": 290, "magnetic_order": "none"}, "notes_on_the_results": {"notes": ["By Löwdin's projections, I's p orbital along the axis of Vzz holds 1.02 electrons, and the two across it 1.93 each on average. These counts move charge from anions to cations, so they compare only between sites with like neighbours, and to about 0.03 electron. In our tests such counts followed large changes of a gradient, but not always those of about 10%.", "Where the asymmetry is near 1, Vzz's sign and axis say little.", "The remaining notes are on the crystal's structure and ground state.", "Its volume ends 6% smaller than in the measured structure from which it began. The calculation leaves out thermal and zero-point expansion."]}, "run_times": {"this_property": ["r²SCAN+rVV10 single point with electric field gradients (62 atoms, 64 k-points): 22 s on 16 vCPUs (AMD EPYC).", "r²SCAN+rVV10 single point (62 atoms, 64 k-points): 96 s on 16 vCPUs (Intel Xeon).", "Together these used 31 vCPU-minutes."]}}